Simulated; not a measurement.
{"material": "amorphous Ti₅₁Mg₄₉ oxide", "nominal_atomic_percent": {"Mg": 19.52, "O": 60.16, "Ti": 20.32}, "how_its_cells_were_made": "The learned potential PET-MAD-S 1.6 cooled 6 melts of about 98 atoms (starting temperature 2900 to 3200 K) at 65 to 70 K/ps, with its pressure corrected to DFT's, to 45% of their starting temperature, and then to 300 K in a few ps. VASP, in r²SCAN+rVV10 without spin, then relaxed each glass's atoms and volume at 0 K. Springs kept the hot anions from pairing. So fast a quench leaves more disorder than a real glass has, and the composition may really crystallise or unmix.", "cells": 6, "density": {"method": "The volume that VASP's r²SCAN+rVV10 gave after the learned potential's quench.", "known_error": "It was 4% from the measured density (root mean square) in 45 oxide glasses and dense films.", "g_per_cm3": 3.59}, "thermal_conductivity": {"method": "Calculated by the harmonic theory of Allen and Feldman, in r²SCAN+rVV10 without spin, by our plane-wave PAW DFT code. That relaxed each cell's atoms again at its volume, to 0.003 eV/Å, and found its force constants by perturbation theory, at 500 eV and Γ. They were interpolated to 4×4×4 wavevectors, with the long-ranged forces of the Born charges. A mode's diffusivity sums its couplings to the others by the heat flux, and we gave that sum's delta function a Gaussian's standard deviation of 1.2 to 1.3 meV, which is four spacings of the lower half of the modes. The modes have Bose–Einstein statistics, and the structure is frozen at every temperature. Anharmonicity, the long free paths of sound waves, any electrons' heat and a film's interfaces are left out.", "known_error": "It usually reads low, and it failed its check on films. For about 55 bulk oxide glasses at room temperature, it gave a median 0.8 of the measured value, and 0.65 to 1.1 for eight in ten. About a quarter of those were measured as diffusivities, which we multiplied by our own heat capacities. For 19 oxide and nitride films the median was 0.8 too, but that range was 0.5 to 1.6, and it predicted the changes between one laboratory's films no better than assuming none. In–Zn and In–Ga–Zn oxides read 0.45 to 0.75, and no oxide of Hf or Zr could be checked. Other temperatures are nearly unchecked, and the cold values can be much lower still, as Si₃N₄'s was at 100 K.", "numerical_tests": "In tests on three to fourteen oxide cells each, other k-points, a higher cutoff or HSE06 moved the value at 300 K by under 2%. Twice the atoms moved Al₂O₃'s by 2%, and SiO₂'s by −1 ± 8%. VASP's force constants, with our own sum, agreed within 3% in two cells.", "at_300_k_w_per_m_k": 1.34, "its_standard_error_over_the_cells": 0.02, "by_cell_at_300_k_w_per_m_k": {"1": 1.26, "2": 1.37, "3": 1.39, "4": 1.32, "5": 1.35, "6": 1.38}, "thermal_diffusivity_at_300_k_mm2_per_s": 0.496, "by_temperature_w_per_m_k": {"100 K": 0.584, "150 K": 0.879, "200 K": 1.09, "250 K": 1.24, "300 K": 1.34, "400 K": 1.47, "500 K": 1.54, "600 K": 1.59}}, "minimum_thermal_conductivity": {"method": "Cahill and Pohl's formula, for comparison, with the speeds of sound from Voigt's averages of VASP's r²SCAN+rVV10 elastic constants. For those a learned potential proposed how the ions follow a strain.", "known_error": "For about 75 oxides and nitrides, the value at 300 K was a median 1.0 times the measured one, and 0.7 to 1.6 for eight in ten. Such cells' Young's moduli average about a fifth under the measured ones, so the speeds are probably a tenth low.", "longitudinal_and_transverse_speeds_km_per_s": [6.77, 3.6], "at_300_k_w_per_m_k": 1.3, "at_high_temperature_w_per_m_k": 1.6}, "thermodynamics": {"method": "Our harmonic sums over the same r²SCAN+rVV10 modes of our DFT code, at constant volume.", "known_error": "They weren't checked against measurements. They leave out anharmonicity, expansion, the glass transition and the configurational entropy.", "heat_capacity_j_per_g_k": {"100 K": 0.254, "150 K": 0.428, "200 K": 0.569, "250 K": 0.675, "300 K": 0.753, "400 K": 0.853, "500 K": 0.91, "600 K": 0.944}, "vibrational_entropy_at_300_k_j_per_k_and_mole_of_atoms": 16.6, "zero_point_energy_mev_per_atom": 74.6}, "vibrations": {"method": "Our sums over the same harmonic r²SCAN+rVV10 modes and Allen–Feldman diffusivities of our DFT code, with the cells pooled. A participation ratio is 1 where all atoms share a mode's energy equally.", "known_error": "They weren't checked against measurements. In four cells of various glasses, VASP's wavenumbers agreed within about 5 cm⁻¹ (root mean square). So small a cell describes the lowest band poorly, and overstates a localised mode's participation ratio.", "columns": ["per cent of the modes", "their mean diffusivity in mm²/s", "per cent of the conductivity at 300 K", "their mean participation ratio at Γ", "per cent of the infrared intensity at Γ, by the Born charges of every cell"], "by_wavenumber_per_cm": {"0 to 50": [0.6, 2.046, 3.3, 0.3, 0.1], "50 to 100": [3.4, 0.904, 8.3, 0.4, 0.8], "100 to 150": [6.3, 0.682, 11.5, 0.42, 1.9], "150 to 200": [8.2, 0.59, 12.6, 0.45, 3.2], "200 to 250": [8.8, 0.545, 12.1, 0.47, 6.1], "250 to 300": [8.8, 0.522, 11.0, 0.47, 7.5], "300 to 350": [8.9, 0.495, 10.0, 0.49, 9.2], "350 to 400": [8.6, 0.456, 8.4, 0.47, 10.7], "400 to 450": [8.7, 0.39, 6.7, 0.47, 9.8], "450 to 500": [8.0, 0.336, 4.9, 0.42, 10.3], "500 to 550": [6.3, 0.298, 3.1, 0.38, 8.6], "550 to 600": [5.3, 0.276, 2.3, 0.32, 9.3], "600 to 650": [4.6, 0.279, 1.8, 0.3, 7.2], "650 to 700": [3.6, 0.279, 1.2, 0.28, 5.3], "700 to 750": [2.8, 0.302, 0.9, 0.26, 3.5], "750 to 800": [2.8, 0.282, 0.8, 0.22, 2.7], "800 to 850": [2.6, 0.29, 0.7, 0.18, 2.3], "850 to 900": [1.5, 0.247, 0.3, 0.1, 1.2], "900 to 950": [0.2, 0.147, 0.0, 0.04, 0.1], "950 to 1000": [0.1, 0.056, 0.0, 0.02, 0.1]}}, "dielectric_response": {"method": "Perturbation theory in r²SCAN+rVV10 by our DFT code, on a shifted 2×2×2 mesh, with the ions' part from the harmonic modes at Γ. One soft mode can dominate that part in a cell, so these are medians over every cell.", "known_error": "These weren't themselves checked against measurements. In 356 oxide cells both constants were a median 2% above those of a method in VASP, whose static constant erred by about 25% against measured oxides. That one was 1.6 to 1.8 times too high for five of nine films with much La or Zr, and only 0.4 to 0.6 of the four highest measured constants, those of Nb₂O₅, SrTa₂O₆, LaLuO₃ and a bismuth borate.", "electronic_dielectric_constant": 4.25, "static_dielectric_constant": 20.9, "mean_born_charges_e": {"Mg": 2.2, "O": -2.27, "Ti": 4.6}}, "run_times": ["r²SCAN+rVV10 relaxation, perturbation theory with a field and Allen–Feldman sums in our DFT code, 6 runs (98 to 100 atoms): 386 to 522 s each on 16 vCPUs (AMD EPYC)."]}